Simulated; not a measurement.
{"formula": "Na2YPuS4", "space_group": "P2/m", "property": "magnetic ordering temperature, exchange couplings and magnons", "method": {"name": "r²SCAN fit to collinear orders' energies, with a classical Monte Carlo", "program": "The DFT code and UppASD 6.0.2", "known_error": "Our tests had too few crystals with such spins to give its error."}, "notes": ["These values belong to the calculated collinear order, which may well not be the real one, and another order would have others.", "The couplings are from the energies of collinear orders, with the relaxed crystal held. 20 runs were made, in cells of up to 32 atoms. The k-meshes have 24 to 60 points.", "The Curie–Weiss temperature is much rougher than an ordering temperature, and can have the wrong sign where couplings compete.", "With the same couplings, quantum spins S would have mean-field and Curie–Weiss temperatures (S + 1)/S times as large as these classical ones.", "The remaining notes are on the crystal's structure and ground state.", "A partly filled 5f shell has several states in r²SCAN, and a calculation can end in one that is up to 0.1 eV per atom above the lowest, with another gap and another ranking of the magnetic orders.", "r²SCAN puts the filled 5f levels of plutonium too high and the empty ones too low, so the real gap may be much wider than r²SCAN's.", "r²SCAN can choose the wrong magnetic order, or give one to a crystal that really has none."], "caution": "Some of these results are doubtful; see the notes after them.", "values": {"curie_temperature_K": null}, "structure": {"cell": {"a": 6.969, "b": 4.044, "c": 7.003, "beta": 109.44}, "sites": [["Na", "1a", 0, 0, 0], ["Na", "1e", 0.5, 0.5, 0], ["Y", "1f", 0, 0.5, 0.5], ["Pu", "1g", 0.5, 0, 0.5], ["S", "2m", 0.2387, 0, 0.7292], ["S", "2n", 0.2517, 0.5, 0.2693]], "relaxed_in": "r²SCAN", "starting_structure": "a calculated one from the Alexandria database"}, "ground_state": {"method": "r²SCAN", "program": "dft", "energy_above_hull_meV_per_atom": 2, "magnetic_order": "ferromagnetic", "kind_of_order_is_decided_in_this_method": false}, "notes_on_the_results": {"notes": ["Because of the f moments of Pu, none of the figures below is given as a value.", "They are fitted to E = −Σ J e·e over pairs of unit vectors, so a positive J favours parallel spins. There are 7 couplings, out to 8.1 Å, which take in those of longer bonds. Of the couplings, 4 are too small to tell from none, and taken as none. The fit misses the energies by 0.11 meV per spin, where those energies span 4.7 meV per spin. So large a misfit could hide weak couplings that matter, so the results are rough. The spins are Pu 5.0 μB, by the orders' net moments. Spin–orbit coupling is left out, and the functional describes the f moments of Pu badly, so what follows may be far from the truth. One of the orders lies 4.2 meV per spin below the calculated order.", "The chief couplings in meV, each with the first atom's number of such neighbours: Pu–Pu −0.12 (2 at 6.97 Å), +0.14 (4 at 8.06 Å), −2.06 (2 at 8.09 Å).", "All of one atom's couplings add up to: Pu −3.79 meV.", "Cooled in UppASD, the model ends in a spiral or canted state, 4.1 meV per spin below this order. In that state the Pu–Pu pairs at 8.06 Å that are parallel in this order have a mean cosine of 0.00, and the Pu–Pu pairs at 8.09 Å that are parallel in this order have a mean cosine of −1.00.", "In a classical Monte Carlo (UppASD) the cooled state orders at 2.5 K, against 16 K in mean field. That state isn't the collinear order that was calculated. In two directions or three the order has next to no stiffness against a slow twist, since its couplings are weak there, or cancel. The Monte Carlo's figure then rests on what little holds the order together, and on the shape of the sample that was simulated, so it isn't given as a value. Whether and where the real crystal orders would also depend on quantum fluctuations and on the anisotropy, which is left out. The Curie–Weiss temperature is −15 K for these classical spins.", "The remaining notes are on the crystal's structure and ground state.", "The ground state's moments on plutonium are the spins alone, without the orbital moments that spin–orbit coupling brings. The real moments on plutonium, and their order, may be quite different, or they may vanish.", "The magnetic order is undecided, since the lowest states are too close to rank with confidence.", "The gap depends on the order: in r²SCAN and on the same k-points, another state, with opposed spins and no net moment, has a gap that is 0.33 eV wider."]}, "run_times": {"this_property": ["r²SCAN single point, 20 runs (spin-polarised): from 17 s (16 atoms, 48 k-points) to 2.7 min (32 atoms, 36 k-points) on 16 vCPUs (Intel Xeon), summing to 19 min.", "UppASD, classical Heisenberg Monte Carlo temperature scan with the model's ground state (1 spin and 4 couplings per cell, supercells of some thousands of spins): 44 s on 16 vCPUs (AMD EPYC).", "Together these used 5.1 vCPU-hours."]}}